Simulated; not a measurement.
{"material": "amorphous SiO₂/largely crystalline HfO₂ with an oxide layer of 75% Ag and 25% Mo", "family": "dipole layers between amorphous silica and largely crystalline hafnia", "design": {"dopant": "Mo", "codopant": "Ag", "share": 75}, "added_cations_1e14_per_cm2": {"Ag": 5.44, "Mo": 1.81}, "method": "Learned potentials made this structure. NEP89 quenched the two films, and PET-MAD relaxed them, and then, with every mass set to 25 u, melted the middle of the stack at 5000 K, held it at 3200 K for 4.5 ps, cooled it to 1400 K in 9 ps and then to 100 K, and relaxed it. r²SCAN at 500 eV (PAW, Γ point, dipole correction) then relaxed it for up to 12 steps, towards 0.12 eV/Å. Atoms tagged 0 stayed where the potentials put them, and those tagged 2 moved as one body. The undoped stacks' and crystalline oxides' values were calculated beforehand in the DFT code, with the same PAW files. A threshold shift is the vacuum step of a blank, which is the same stack with a layer of HfO₂, less this stack's.", "check_against_measurements": "This method missed its check: for six elements, differences between mean shifts were 0.32 V off, where 0.25 was allowed and predicting no change gives 0.44. That supports a large change's direction, and not its size. The other quantities are unchecked. No measured shift was compared for Ag. No measured shift was compared for Mo.", "limits": "There is no silicon channel, gate metal or fixed charge, and the layer was put at the interface by hand. The potentials have no explicit long-range electrostatics. PET-MAD's energies favour large dipoles more than r²SCAN's do, so it probably exaggerates differences between layers. The slab's free faces can set its gap. The melt's height is fixed by an assumed volume for each oxide, which the added thickness mostly repeats.", "note": "This is one small glass. Its step scatters from glass to glass by 0.6 to 1.2 V, depending on the layer, so only the mean of many is a prediction. A state's shares are as the DFT code divides it among the atoms, and another division would give other shares.", "zero_of_the_shifts": "The blank only adds HfO₂ to HfO₂, which should shift nothing, yet its vacuum step lies 0.26 ± 0.05 V from that of the stack with no layer, for an unknown cause. So the zero of these shifts is unsure by about that much, and those from the blank were mostly more negative than the measured ones.", "threshold_shift_of_all_cells_V": {"mean": -0.892, "standard_error": 0.084, "cells": 124, "mean_from_the_stack_with_no_layer": -0.617}, "r2SCAN": {"vacuum_step_hafnia_less_silica_eV": -0.785, "slab_gap_eV": 2.095, "highest_filled_state_shares": {"Si": 0.04, "O": 0.7, "Hf": 0.0, "Ag": 0.26, "Mo": 0.0}, "lowest_empty_state_shares": {"Si": 0.0, "O": 0.39, "Hf": 0.04, "Ag": 0.01, "Mo": 0.56}, "threshold_shift_V": -0.375, "largest_force_left_eV_per_angstrom": 2.265, "dopants": {"Ag": {"effective_coordination_number": 2.26, "oxygen_bond_angstrom": 2.186, "share_of_its_oxygens_on_Si": 0.45, "share_of_its_oxygens_on_Hf": 0.36}, "Mo": {"effective_coordination_number": 4.08, "oxygen_bond_angstrom": 1.789, "share_of_its_oxygens_on_Si": 0.0, "share_of_its_oxygens_on_Hf": 0.6}}, "Si_O_Si_bridges": 44, "oxygens_on_one_Si": 8, "O_O_bonds": 0}, "structure_from_the_learned_potentials": {"cell_angstrom": [10.5, 10.5, 29.0], "elements": "Si Si O O Si O Si O Si Si O O O O O O Si O O Si O O Si O O O O O Si O O O O Si O O Si Si O O Si O Si Si O O Si Si O O O O O O Si O O O O O O O Si O O Si O Si Si O O Si O O O O O O Hf O Hf O O O Hf O O O O O O O Hf O O Hf O O O Hf O Hf Hf Hf Hf O Hf O Hf Hf O Hf O O O O O Hf O O Hf Hf O O Hf Hf O O O O O O O O O Hf Hf O O O Hf O Hf Hf O O Ag O O O O Mo O Ag Ag O Ag Ag O Mo Ag", "tags": "01010000111000011101111001001111111001100001110001010110001110011110111022211112211121111122122211112122122121122121211221212111121112221121111211111111111111111", "positions_angstrom": [[4.026, 0.804, 5.977], [8.042, 3.885, 11.73], [7.85, 9.579, 5.131], [7.863, 6.923, 9.516], [6.425, 9.243, 5.889], [7.815, 1.216, 8.345], [9.622, 6.257, 5.806], [5.628, 2.714, 8.624], [4.702, 7.87, 10.84], [2.668, 2.635, 10.349], [1.978, 6.354, 13.646], [0.784, 2.546, 5.286], [5.471, 4.987, 5.337], [0.204, 5.222, 5.106], [9.85, 6.064, 7.425], [5.232, 7.572, 9.266], [6.813, 1.978, 9.465], [1.859, 9.86, 9.35], [6.724, 6.075, 7.398], [6.437, 6.473, 8.919], [10.303, 4.402, 9.523], [3.669, 3.858, 10.036], [0.401, 4.388, 11.025], [9.876, 7.841, 5.459], [8.093, 5.905, 5.297], [4.399, 9.452, 10.893], [2.8, 4.302, 5.225], [1.184, 4.244, 7.299], [7.284, 6.904, 12.396], [6.083, 0.993, 10.58], [1.536, 6.289, 8.867], [2.093, 2.044, 8.975], [7.609, 2.865, 12.924], [4.783, 4.065, 8.903], [5.814, 5.127, 9.55], [3.598, 0.368, 7.51], [8.024, 10.09, 8.254], [2.032, 6.846, 12.088], [6.0, 7.565, 11.71], [4.524, 2.376, 5.821], [1.084, 0.961, 5.589], [5.212, 10.276, 5.505], [9.383, 9.387, 5.701], [8.726, 8.093, 10.24], [9.632, 4.007, 11.948], [3.477, 1.413, 10.981], [1.238, 4.073, 5.687], [2.177, 0.593, 8.299], [4.113, 4.438, 7.478], [3.55, 2.628, 15.551], [6.049, 7.687, 5.49], [3.521, 6.887, 11.352], [2.629, 0.649, 5.108], [8.051, 9.509, 9.764], [7.132, 3.061, 14.497], [6.734, 9.429, 7.491], [9.28, 9.691, 7.306], [1.032, 0.646, 7.177], [7.672, 3.069, 10.351], [1.498, 3.211, 11.285], [1.528, 8.374, 11.734], [10.432, 10.447, 5.008], [4.257, 4.004, 5.92], [8.564, 7.778, 11.835], [0.992, 5.808, 11.415], [0.85, 9.276, 10.532], [10.263, 8.252, 9.842], [0.467, 5.274, 8.319], [4.715, 0.47, 11.369], [3.86, 1.473, 18.478], [0.133, 10.483, 11.305], [6.55, 6.152, 5.804], [5.799, 9.727, 23.18], [8.265, 8.308, 21.838], [3.25, 9.85, 23.294], [1.638, 1.278, 17.372], [1.836, 3.182, 19.458], [2.904, 8.118, 17.089], [4.582, 1.02, 14.861], [0.273, 9.878, 23.337], [10.101, 1.304, 22.984], [4.779, 9.621, 18.497], [0.4, 8.072, 21.151], [1.755, 9.707, 19.636], [9.868, 4.641, 22.851], [0.459, 1.809, 15.188], [6.368, 1.695, 14.79], [9.388, 1.494, 17.567], [0.576, 1.128, 21.349], [0.474, 4.851, 21.124], [3.361, 6.508, 23.221], [8.289, 4.456, 21.667], [5.741, 1.114, 19.074], [0.865, 2.967, 23.13], [8.734, 6.334, 23.312], [7.021, 9.912, 21.611], [6.934, 4.874, 17.403], [8.705, 8.334, 18.77], [5.679, 4.962, 21.192], [3.228, 6.236, 17.814], [5.829, 1.252, 21.375], [8.552, 6.351, 17.91], [4.504, 8.19, 22.732], [2.194, 2.963, 21.605], [6.683, 6.051, 15.584], [3.017, 8.217, 21.318], [1.906, 9.914, 21.687], [0.666, 9.543, 17.363], [4.556, 1.004, 22.985], [7.919, 2.946, 17.545], [6.841, 7.517, 17.159], [9.926, 7.983, 22.889], [0.674, 6.393, 23.193], [5.796, 8.205, 21.036], [3.095, 4.755, 21.377], [2.087, 6.322, 19.468], [6.082, 1.694, 23.992], [2.826, 2.93, 17.487], [9.286, 4.356, 18.448], [8.952, 2.913, 23.693], [7.23, 6.282, 21.794], [0.666, 4.757, 19.042], [8.34, 0.824, 22.263], [3.321, 10.266, 15.935], [4.624, 4.891, 22.886], [0.137, 8.472, 18.97], [7.295, 6.34, 19.661], [6.638, 1.404, 17.389], [4.219, 4.36, 18.062], [3.78, 2.968, 23.055], [8.288, 3.199, 15.604], [0.033, 6.648, 18.199], [4.828, 6.732, 18.868], [5.853, 6.72, 23.168], [3.034, 1.099, 21.463], [1.988, 6.418, 21.623], [5.818, 4.871, 19.175], [7.024, 10.126, 19.63], [6.312, 4.246, 23.672], [6.629, 3.013, 19.324], [6.241, 8.288, 18.97], [7.118, 7.102, 13.96], [2.789, 10.152, 17.974], [7.142, 2.761, 22.753], [7.394, 5.345, 11.924], [8.729, 6.172, 15.921], [7.717, 9.171, 15.84], [1.8, 4.731, 17.263], [9.589, 10.051, 15.334], [5.547, 9.45, 15.273], [4.695, 0.574, 12.968], [10.496, 0.713, 16.404], [6.216, 4.394, 14.577], [8.771, 1.009, 11.82], [0.072, 6.273, 14.758], [3.412, 8.447, 13.941], [3.21, 7.263, 8.197], [2.814, 4.495, 14.501], [4.601, 6.669, 15.876], [4.07, 8.463, 15.481], [10.334, 9.79, 13.359]]}, "structure_after_r2SCAN": {"cell_angstrom": [10.5, 10.5, 29.0], "elements": "Si Si O O Si O Si O Si Si O O O O O O Si O O Si O O Si O O O O O Si O O O O Si O O Si Si O O Si O Si Si O O Si Si O O O O O O Si O O O O O O O Si O O Si O Si Si O O Si O O O O O O Hf O Hf O O O Hf O O O O O O O Hf O O Hf O O O Hf O Hf Hf Hf Hf O Hf O Hf Hf O Hf O O O O O Hf O O Hf Hf O O Hf Hf O O O O O O O O O Hf Hf O O O Hf O Hf Hf O O Ag O O O O Mo O Ag Ag O Ag Ag O Mo Ag", "tags": "01010000111000011101111001001111111001100001110001010110001110011110111022211112211121111122122211112122122121122121211221212111121112221121111211111111111111111", "positions_angstrom": [[4.026, 0.804, 5.977], [8.133, 3.82, 11.773], [7.85, 9.579, 5.131], [7.99, 6.852, 9.469], [6.425, 9.243, 5.889], [7.815, 1.216, 8.345], [9.622, 6.257, 5.806], [5.628, 2.714, 8.624], [4.93, 7.888, 10.923], [2.753, 2.567, 10.404], [2.577, 6.426, 13.482], [0.784, 2.546, 5.286], [5.471, 4.987, 5.337], [0.204, 5.222, 5.106], [9.85, 6.064, 7.425], [5.45, 7.654, 9.351], [6.83, 1.98, 9.461], [1.905, 9.874, 9.361], [6.724, 6.075, 7.398], [6.526, 6.463, 8.929], [10.348, 4.418, 9.552], [3.729, 3.812, 10.075], [0.502, 4.371, 11.032], [9.876, 7.841, 5.459], [8.093, 5.905, 5.297], [4.552, 9.44, 11.126], [2.8, 4.302, 5.225], [1.184, 4.244, 7.299], [7.502, 6.828, 12.415], [6.114, 0.954, 10.503], [1.563, 6.273, 8.856], [2.166, 2.021, 9.015], [7.842, 2.804, 13.042], [4.8, 4.072, 8.904], [5.828, 5.145, 9.544], [3.598, 0.368, 7.51], [8.024, 10.09, 8.254], [2.288, 6.813, 11.953], [6.122, 7.495, 11.912], [4.524, 2.376, 5.821], [1.084, 0.961, 5.589], [5.212, 10.276, 5.505], [9.383, 9.387, 5.701], [8.824, 8.056, 10.175], [9.726, 4.015, 11.953], [3.525, 1.353, 11.107], [1.238, 4.073, 5.687], [2.177, 0.593, 8.299], [4.113, 4.438, 7.478], [4.329, 3.038, 15.65], [6.049, 7.687, 5.49], [3.705, 6.859, 11.137], [2.629, 0.649, 5.108], [8.107, 9.46, 9.738], [7.688, 3.026, 14.694], [6.734, 9.429, 7.491], [9.28, 9.691, 7.306], [1.032, 0.646, 7.177], [7.688, 3.02, 10.412], [1.542, 3.147, 11.287], [1.7, 8.318, 11.664], [10.432, 10.447, 5.008], [4.257, 4.004, 5.92], [8.712, 7.702, 11.749], [1.174, 5.748, 11.474], [0.935, 9.241, 10.537], [10.363, 8.254, 9.795], [0.467, 5.274, 8.319], [4.856, 0.499, 11.465], [5.323, 1.658, 18.56], [0.215, 10.39, 11.396], [6.55, 6.152, 5.804], [7.186, 9.841, 23.304], [9.652, 8.421, 21.961], [4.636, 9.964, 23.417], [2.997, 1.423, 17.541], [3.137, 3.335, 19.604], [4.179, 8.306, 17.437], [4.935, 1.31, 14.912], [1.659, 9.992, 23.46], [11.488, 1.418, 23.107], [6.158, 9.78, 18.683], [1.782, 8.184, 21.288], [3.11, 9.813, 19.754], [11.254, 4.755, 22.974], [2.361, 1.121, 15.034], [6.816, 1.746, 15.104], [10.948, 1.886, 17.232], [1.971, 1.263, 21.48], [1.833, 4.984, 21.241], [4.747, 6.622, 23.345], [9.676, 4.57, 21.79], [7.194, 1.197, 19.174], [2.251, 3.081, 23.254], [10.12, 6.447, 23.435], [8.407, 10.026, 21.734], [8.23, 4.972, 17.494], [10.164, 8.363, 18.912], [7.092, 5.004, 21.32], [4.576, 6.375, 18.008], [7.215, 1.365, 21.498], [9.84, 6.499, 17.924], [5.891, 8.304, 22.855], [3.58, 3.077, 21.728], [7.695, 6.17, 15.745], [4.403, 8.331, 21.441], [3.292, 10.027, 21.811], [1.937, 9.681, 17.477], [5.942, 1.118, 23.108], [9.273, 3.034, 17.47], [8.084, 7.683, 17.293], [11.313, 8.097, 23.012], [2.06, 6.507, 23.316], [7.175, 8.304, 21.189], [4.481, 4.869, 21.5], [3.25, 6.575, 19.6], [7.468, 1.808, 24.116], [4.118, 3.096, 17.728], [10.595, 4.462, 18.436], [10.338, 3.027, 23.816], [8.617, 6.396, 21.917], [1.918, 4.904, 19.141], [9.726, 0.937, 22.386], [4.57, 10.368, 16.111], [6.01, 5.005, 23.009], [1.601, 8.437, 19.094], [8.661, 6.436, 19.753], [8.246, 1.303, 17.53], [5.557, 4.497, 18.265], [5.167, 3.082, 23.178], [9.082, 3.056, 15.494], [1.341, 6.703, 18.126], [6.156, 6.826, 19.105], [7.239, 6.834, 23.292], [4.421, 1.213, 21.586], [3.374, 6.531, 21.747], [7.193, 4.949, 19.299], [8.425, 10.181, 19.768], [7.699, 4.36, 23.796], [8.042, 3.078, 19.318], [7.565, 8.374, 19.127], [7.696, 6.973, 13.971], [4.198, 10.361, 18.175], [8.528, 2.874, 22.876], [7.445, 5.263, 11.928], [9.751, 6.304, 15.915], [8.482, 9.95, 16.275], [3.145, 4.905, 17.485], [10.696, 10.157, 15.598], [6.578, 9.201, 15.114], [5.104, 0.78, 13.029], [11.906, 0.64, 16.428], [7.011, 4.459, 14.95], [9.134, 1.086, 12.159], [0.891, 6.423, 14.694], [4.078, 8.38, 14.324], [3.337, 7.184, 8.379], [3.496, 4.779, 14.571], [5.638, 6.725, 16.158], [5.089, 8.52, 15.635], [10.78, 9.766, 13.502]]}, "run_times": ["melt and quench of 2 cells with the learned potential PET-MAD, 64 runs (161 atoms): 1,907 to 6,423 s each on 4 vCPUs (AMD EPYC, Intel Xeon).", "r²SCAN relaxation, 124 runs (161 atoms): 119 to 1,151 s each on 16 vCPUs (AMD EPYC, Intel Xeon).", "HSE06 single point, 4 runs (161 atoms): 482 to 932 s each on 16 vCPUs (AMD EPYC, Intel Xeon)."]}